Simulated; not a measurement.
{"material": "amorphous SiO₂/largely crystalline HfO₂ with an oxide layer of 75% B and 25% Sm", "family": "dipole layers between amorphous silica and largely crystalline hafnia", "design": {"dopant": "Sm", "codopant": "B", "share": 75}, "added_cations_1e14_per_cm2": {"B": 5.44, "Sm": 1.81}, "method": "Learned potentials made this structure. NEP89 quenched the two films, and PET-MAD relaxed them, and then, with every mass set to 25 u, melted the middle of the stack at 5000 K, held it at 3200 K for 4.5 ps, cooled it to 1400 K in 9 ps and then to 100 K, and relaxed it. r²SCAN in our DFT code at 500 eV (PAW, Γ point, dipole correction) then relaxed it for up to 12 steps, towards 0.12 eV/Å. Atoms tagged 0 stayed where the potentials put them, and those tagged 2 moved as one body. The undoped stacks' and crystalline oxides' values were calculated beforehand in our DFT code, with the same PAW files. A threshold shift is the vacuum step of a blank, which is the same stack with a layer of HfO₂, less this stack's. The learned potential is poor for open 4f shells, so it melted Y in place of Sm, and only the DFT relaxation tells the two apart. There Sm is trivalent, with its 4f electrons held in the core, so their levels are left out of the gap.", "check_against_measurements": "This method missed its check: for six elements, differences between mean shifts were 0.32 V off, where 0.25 was allowed and predicting no change gives 0.44. That supports a large change's direction, and not its size. The other quantities are unchecked. No measured shift was compared for B. No measured shift was compared for Sm.", "limits": "There is no silicon channel, gate metal or fixed charge, and the layer was put at the interface by hand. The potentials have no explicit long-range electrostatics. PET-MAD's energies favour large dipoles more than r²SCAN's do, so it probably exaggerates differences between layers. The slab's free faces can set its gap. The melt's height is fixed by an assumed volume for each oxide, which the added thickness mostly repeats.", "note": "This is one small glass. Its step scatters from glass to glass by 0.6 to 1.2 V, depending on the layer, so only the mean of many is a prediction. A state's shares are as our DFT code divides it among the atoms, and another division would give other shares.", "caution": "Some of these results are doubtful; see the notes after them.", "zero_of_the_shifts": "The blank only adds HfO₂ to HfO₂, which should shift nothing, yet its vacuum step lies 0.26 ± 0.05 V from that of the stack with no layer, for an unknown cause. So the zero of these shifts is unsure by about that much, and those from the blank were mostly more negative than the measured ones. This layer's mean shift is negative from the blank and positive from the stack with no layer, so the calculation doesn't show which way it moves a threshold.", "threshold_shift_of_all_cells_V": {"mean": -0.208, "standard_error": 0.078, "cells": 127, "mean_from_the_stack_with_no_layer": 0.052}, "r2SCAN": {"vacuum_step_hafnia_less_silica_eV": -1.593, "slab_gap_eV": 3.919, "highest_filled_state_shares": {"O": 0.96, "Si": 0.0, "Hf": 0.04, "B": 0.0, "Sm": 0.0}, "lowest_empty_state_shares": {"O": 0.4, "Si": 0.0, "Hf": 0.59, "B": 0.0, "Sm": 0.0}, "threshold_shift_V": -0.033, "largest_force_left_eV_per_angstrom": 0.095, "dopants": {"B": {"effective_coordination_number": 2.95, "oxygen_bond_angstrom": 1.364, "share_of_its_oxygens_on_Si": 0.4, "share_of_its_oxygens_on_Hf": 0.4}, "Sm": {"effective_coordination_number": 6.01, "oxygen_bond_angstrom": 2.389, "share_of_its_oxygens_on_Si": 0.09, "share_of_its_oxygens_on_Hf": 0.82}}, "Si_O_Si_bridges": 44, "oxygens_on_one_Si": 8, "O_O_bonds": 0}, "structure_from_the_learned_potentials": {"cell_angstrom": [10.5, 10.5, 29.0], "elements": "O Si O O O O O O O O O O O Si Si Si O O Si Si O O O O Si Si O Si Si O Si O Si O O O O Si O Si Si O O O Si O O O O O Si O O O O O O O Si O Si O Si O O Si Si Si Si O O O O Hf O O O Hf O O O Hf O O Hf O O Hf Hf O O Hf O O O O Hf O O O O Hf Hf O Hf O Hf Hf O Hf O O O Hf O O Hf O O Hf O O O Hf Hf O Hf O O O O Hf Hf O O Hf O O O O O Hf O O O O O O O B O O Sm Sm B O B B O O B O O B", "tags": "10011000111011110011001000001110011011000111110101101001111000011100110012112122211122112221111112212122222121121222112122112111221221122111222111111111111111111111", "positions_angstrom": [[7.283, 9.749, 11.731], [8.002, 7.991, 6.167], [7.133, 3.147, 7.538], [7.84, 6.54, 9.611], [1.529, 4.169, 13.443], [8.863, 3.274, 5.63], [6.727, 7.056, 5.78], [1.797, 2.548, 8.617], [2.6, 5.523, 11.237], [3.381, 8.678, 12.896], [5.179, 6.634, 12.714], [3.029, 1.208, 6.703], [9.845, 10.137, 12.225], [5.827, 10.343, 12.19], [9.718, 3.11, 11.952], [4.037, 7.398, 13.652], [7.755, 9.486, 5.505], [6.931, 1.698, 5.281], [5.581, 5.013, 12.648], [2.741, 5.029, 12.817], [6.109, 5.636, 7.913], [7.339, 0.576, 7.641], [10.275, 3.389, 10.434], [2.779, 5.827, 8.518], [5.842, 5.8, 6.326], [6.678, 1.872, 8.408], [9.803, 2.257, 8.086], [6.895, 0.259, 6.082], [4.517, 8.949, 9.649], [2.398, 9.063, 17.469], [8.367, 4.909, 13.937], [10.271, 7.116, 8.298], [10.006, 3.238, 6.767], [1.953, 10.452, 12.252], [6.299, 4.073, 11.5], [5.298, 10.439, 6.085], [4.989, 5.836, 10.131], [6.813, 2.531, 11.428], [10.113, 4.796, 7.213], [2.876, 5.554, 6.919], [8.895, 7.682, 8.956], [7.069, 2.08, 9.91], [8.287, 2.358, 12.063], [4.857, 9.877, 10.936], [8.742, 9.106, 11.676], [0.275, 10.259, 15.688], [8.03, 8.326, 7.751], [4.179, 4.255, 12.936], [1.516, 6.285, 6.334], [5.557, 9.978, 13.737], [0.547, 0.624, 11.81], [4.183, 9.732, 8.25], [5.825, 1.484, 12.133], [0.881, 2.665, 6.118], [4.234, 6.1, 6.195], [9.2, 8.684, 10.18], [2.824, 6.324, 13.799], [3.333, 7.878, 10.036], [3.388, 6.244, 9.983], [3.01, 3.944, 6.725], [10.464, 6.344, 6.874], [6.355, 4.455, 5.51], [4.367, 0.51, 7.288], [9.37, 4.485, 12.751], [0.502, 0.912, 10.202], [6.234, 6.506, 9.262], [2.219, 2.569, 7.037], [7.271, 3.165, 5.925], [0.35, 2.29, 9.345], [5.817, 8.068, 9.238], [9.401, 7.14, 5.868], [5.075, 1.674, 8.191], [7.091, 10.081, 19.515], [9.19, 10.109, 23.291], [0.962, 10.173, 19.689], [9.221, 0.826, 18.025], [5.69, 8.646, 21.898], [9.098, 6.647, 19.286], [2.19, 0.869, 21.711], [2.191, 3.394, 21.9], [7.441, 0.903, 23.667], [5.698, 8.495, 19.382], [0.24, 2.179, 20.093], [9.202, 3.479, 17.321], [7.439, 7.527, 22.188], [3.938, 6.154, 23.659], [4.556, 7.758, 15.149], [4.249, 6.754, 16.999], [2.191, 10.111, 23.292], [3.941, 8.961, 23.719], [9.188, 0.863, 21.708], [5.717, 1.175, 19.227], [7.807, 4.81, 19.46], [7.424, 7.491, 20.132], [2.201, 3.414, 18.601], [4.903, 5.024, 16.395], [5.406, 9.878, 15.783], [3.94, 0.903, 23.663], [2.19, 8.644, 21.9], [5.706, 3.384, 18.496], [5.691, 6.12, 21.706], [1.992, 5.194, 19.553], [3.94, 2.278, 22.192], [9.19, 3.389, 21.903], [5.69, 4.863, 23.288], [7.437, 3.713, 23.718], [3.939, 7.53, 22.189], [9.198, 3.299, 19.303], [7.439, 8.961, 23.714], [2.145, 8.562, 19.369], [4.44, 10.086, 19.447], [0.442, 3.71, 23.718], [5.582, 6.297, 18.56], [5.691, 10.112, 23.291], [9.192, 8.64, 21.9], [0.438, 6.151, 23.668], [9.136, 9.732, 16.786], [3.879, 7.724, 20.119], [9.194, 6.113, 21.707], [2.102, 1.489, 19.51], [2.184, 6.118, 21.709], [3.941, 3.713, 23.717], [0.641, 7.346, 19.987], [9.157, 10.44, 19.731], [0.44, 7.524, 22.193], [2.562, 6.461, 18.116], [5.653, 4.816, 19.926], [0.238, 3.605, 15.398], [0.441, 8.96, 23.719], [7.44, 6.154, 23.659], [9.317, 8.754, 18.57], [2.19, 4.862, 23.291], [7.439, 2.276, 22.193], [7.641, 2.1, 20.05], [3.979, 2.024, 20.091], [0.441, 2.275, 22.192], [5.69, 3.395, 21.897], [3.438, 10.373, 15.774], [2.504, 0.973, 17.629], [10.421, 4.913, 19.504], [5.693, 0.869, 21.71], [9.19, 4.861, 23.291], [0.438, 0.901, 23.663], [7.41, 9.871, 16.012], [8.512, 6.407, 17.471], [2.588, 3.326, 15.406], [9.651, 8.469, 14.86], [8.849, 6.339, 14.503], [5.349, 8.493, 17.387], [0.304, 9.29, 14.764], [0.273, 2.033, 12.573], [3.789, 4.774, 20.244], [7.099, 4.867, 17.145], [3.842, 2.902, 17.03], [1.492, 3.672, 14.764], [8.811, 7.814, 12.676], [9.106, 7.549, 13.97], [9.559, 3.64, 16.01], [1.28, 8.896, 13.925], [6.766, 4.947, 13.764], [2.225, 9.368, 13.051], [5.414, 1.047, 17.215], [8.4, 3.943, 15.268], [2.741, 10.292, 16.92]]}, "structure_after_r2SCAN": {"cell_angstrom": [10.5, 10.5, 29.0], "elements": "O Si O O O O O O O O O O O Si Si Si O O Si Si O O O O Si Si O Si Si O Si O Si O O O O Si O Si Si O O O Si O O O O O Si O O O O O O O Si O Si O Si O O Si Si Si Si O O O O Hf O O O Hf O O O Hf O O Hf O O Hf Hf O O Hf O O O O Hf O O O O Hf Hf O Hf O Hf Hf O Hf O O O Hf O O Hf O O Hf O O O Hf Hf O Hf O O O O Hf Hf O O Hf O O O O O Hf O O O O O O O B O O Sm Sm B O B B O O B O O B", "tags": "10011000111011110011001000001110011011000111110101101001111000011100110012112122211122112221111112212122222121121222112122112111221221122111222111111111111111111111", "positions_angstrom": [[7.449, 9.89, 11.58], [8.002, 7.991, 6.167], [7.133, 3.147, 7.538], [7.858, 6.543, 9.618], [1.692, 4.217, 13.301], [8.863, 3.274, 5.63], [6.727, 7.056, 5.78], [1.797, 2.548, 8.617], [2.644, 5.603, 11.193], [3.634, 8.681, 12.746], [5.45, 6.652, 12.606], [3.029, 1.208, 6.703], [10.012, 10.106, 12.223], [5.988, 10.422, 12.081], [9.884, 3.115, 11.895], [4.299, 7.418, 13.52], [7.755, 9.486, 5.505], [6.931, 1.698, 5.281], [5.776, 5.027, 12.513], [2.92, 5.072, 12.72], [6.109, 5.636, 7.913], [7.339, 0.576, 7.641], [10.381, 3.396, 10.378], [2.779, 5.827, 8.518], [5.842, 5.8, 6.326], [6.678, 1.872, 8.408], [9.803, 2.257, 8.086], [6.895, 0.259, 6.082], [4.582, 8.978, 9.629], [2.735, 8.954, 17.228], [8.545, 4.882, 13.787], [10.271, 7.116, 8.298], [10.006, 3.238, 6.767], [2.117, 10.423, 12.116], [6.507, 4.126, 11.345], [5.298, 10.439, 6.085], [5.015, 5.853, 10.112], [6.976, 2.567, 11.37], [10.113, 4.796, 7.213], [2.876, 5.554, 6.919], [8.895, 7.682, 8.956], [7.192, 2.034, 9.878], [8.437, 2.394, 12.037], [4.992, 9.965, 10.847], [8.857, 9.152, 11.635], [0.579, 10.202, 15.476], [8.03, 8.326, 7.751], [4.357, 4.293, 12.74], [1.516, 6.285, 6.334], [5.792, 9.976, 13.601], [0.688, 0.602, 11.756], [4.183, 9.732, 8.25], [5.957, 1.564, 12.094], [0.881, 2.665, 6.118], [4.234, 6.1, 6.195], [9.284, 8.682, 10.15], [3.101, 6.335, 13.729], [3.393, 7.918, 10.012], [3.429, 6.287, 9.942], [3.01, 3.944, 6.725], [10.464, 6.344, 6.874], [6.355, 4.455, 5.51], [4.367, 0.51, 7.288], [9.575, 4.546, 12.604], [0.523, 0.877, 10.155], [6.26, 6.514, 9.25], [2.219, 2.569, 7.037], [7.271, 3.165, 5.925], [0.368, 2.26, 9.315], [5.86, 8.077, 9.212], [9.401, 7.14, 5.868], [5.075, 1.674, 8.191], [7.426, 10.016, 19.293], [9.52, 10.026, 23.063], [1.301, 10.082, 19.468], [9.542, 0.776, 17.806], [6.019, 8.562, 21.669], [9.445, 6.578, 19.083], [2.52, 0.785, 21.483], [2.52, 3.31, 21.671], [7.77, 0.819, 23.438], [6.041, 8.432, 19.182], [0.535, 2.071, 19.87], [9.466, 3.404, 17.114], [7.769, 7.444, 21.959], [4.268, 6.07, 23.43], [4.854, 7.772, 14.994], [4.518, 6.722, 16.811], [2.52, 10.027, 23.064], [4.271, 8.878, 23.49], [9.518, 0.78, 21.48], [6.051, 1.111, 19.028], [8.129, 4.75, 19.258], [7.758, 7.413, 19.91], [2.484, 3.33, 18.392], [5.104, 5.003, 16.159], [5.722, 9.826, 15.636], [4.27, 0.82, 23.434], [2.52, 8.56, 21.672], [6.045, 3.309, 18.294], [6.02, 6.036, 21.478], [2.315, 5.108, 19.348], [4.269, 2.195, 21.964], [9.519, 3.305, 21.674], [6.02, 4.779, 23.06], [7.766, 3.63, 23.489], [4.268, 7.446, 21.961], [9.509, 3.237, 19.094], [7.768, 8.878, 23.486], [2.474, 8.472, 19.141], [4.78, 10.011, 19.232], [0.771, 3.627, 23.489], [5.887, 6.227, 18.333], [6.02, 10.028, 23.063], [9.521, 8.557, 21.671], [0.767, 6.068, 23.439], [9.444, 9.682, 16.588], [4.206, 7.64, 19.893], [9.523, 6.029, 21.478], [2.414, 1.416, 19.296], [2.514, 6.034, 21.48], [4.27, 3.629, 23.489], [0.973, 7.265, 19.772], [9.507, 10.391, 19.513], [0.769, 7.44, 21.964], [2.847, 6.386, 17.918], [5.97, 4.755, 19.704], [0.538, 3.484, 15.266], [0.77, 8.876, 23.491], [7.769, 6.071, 23.43], [9.654, 8.705, 18.369], [2.519, 4.778, 23.062], [7.768, 2.192, 21.964], [7.968, 2.023, 19.839], [4.298, 1.947, 19.859], [0.77, 2.192, 21.963], [6.019, 3.312, 21.669], [3.746, 10.348, 15.569], [2.769, 0.855, 17.439], [10.75, 4.819, 19.305], [6.022, 0.786, 21.482], [9.52, 4.777, 23.063], [0.767, 0.817, 23.435], [7.733, 9.813, 15.793], [8.902, 6.353, 17.271], [2.862, 3.146, 15.065], [9.933, 8.37, 14.736], [8.941, 6.316, 14.4], [5.68, 8.432, 17.202], [0.576, 9.203, 14.587], [0.436, 2.027, 12.509], [4.109, 4.663, 20.038], [7.384, 4.824, 16.893], [4.141, 2.797, 16.765], [1.735, 3.579, 14.553], [8.827, 7.862, 12.64], [9.237, 7.53, 13.883], [9.837, 3.542, 15.811], [1.531, 8.79, 13.741], [6.936, 4.844, 13.663], [2.448, 9.329, 12.884], [5.751, 0.953, 17.017], [8.698, 3.832, 15.033], [3.038, 10.206, 16.7]]}, "notes_on_the_results": {"known_limit": "Where our DFT code holds a lanthanide's 4f shell in the core, it uses pslibrary's PAW files with an added f projector. That projector was set by agreement with VASP, so a repeat in VASP isn't wholly independent. "}, "run_times": ["melt and quench of 2 cells with the learned potential PET-MAD, 64 runs (164 atoms): 2,184 to 7,458 s each on 4 vCPUs (AMD EPYC, Intel Xeon).", "r²SCAN relaxation in our DFT code, 128 runs (164 atoms): 127 to 865 s each on 16 vCPUs (AMD EPYC, Intel Xeon).", "HSE06 single point in our DFT code, 4 runs (164 atoms): 640 to 742 s each on 16 vCPUs (AMD EPYC, Intel Xeon)."]}